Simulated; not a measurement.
{"film": "amorphous In–Zn oxide (In:Zn = 5:1)", "defect": "an oxygen vacancy", "method": "Plane-wave PAW DFT in VASP 6.6.1, with the potentials In_d, Ga_d_GW, Zn, O and H, at 450 eV, in a periodic amorphous cell of about 72 metal atoms, made self-consistent at the one k-point (¼, ¼, ¼). Each run begins with a rough one in PBEsol, which in a charged cell gives a BRMIX warning, as it starts from neutral atoms. Every run is a single point at a structure that r²SCAN relaxed in our DFT code, in a cell that a learned potential had quenched. A defect's structure is a minimum from a search about one site. It needn't be the lowest there, nor its charge the stable one. The cell has one defect for about 100 O, and a uniform background cancels any charge. Its O are matched to the perfect film's by the least movement, which also names any vacant site, and a distance from the defect is from the nearest of that site and its H. r²SCAN and LAK are meta-GGAs, and HSE06 is a screened hybrid. A shift is a core electron's binding energy, as XPS sees it, less its element's mean in the perfect cell. An initial-state shift has no hole, and is that of the depth of r²SCAN's 1s level, for the metals too. A shift with the hole comes from the cost in total energy of taking an electron from one atom's O 1s, In 3d, Ga 2p or Zn 2p shell and out of the cell, while the valence electrons relax, without spin, and the atoms and the other core electrons are held. That cost less the 1s level's depth is set against its mean over eight O, or two atoms of that metal, drawn at random from the perfect cell, and the difference is added to the initial-state shift. A defect's cell is aligned with the perfect one on the levels of the half of the atoms that lie furthest from the defect. The atoms described are any hydroxyl's O, the nearest metal to any H on metal and, where electrons are trapped, the nearby metal or pair of metals whose spheres gain most s electrons in r²SCAN. Beside an H, those must also match the metals that hold the electrons in our DFT code. If that leaves no O or no metal, the most changed one is added, which is that within 4 Å whose 1s level the defect moves most, up or down. In, Ga and Zn count as bonded to O within 2.65, 2.35 and 2.5 Å, and to H within 2.45, 2.2 and 2.25, and H to O within 1.3.", "film's_making": "The film is modelled by 7 cubic, periodic and stoichiometric cells of 174 atoms, with no surface and no hydrogen of their own. A learned potential cooled each from a melt, at 30 K/ps from 1,900 to 700 K, at no pressure. Most compositions were cooled more slowly, but those like this one then tend to crystallise. 1 more of this film's cells was dropped for beginning to crystallise. r²SCAN relaxed the cells to zero pressure, though a cube keeps a shear stress of about 1 GPa, and aged them: it put a vacancy (neutral, and +2) or a proton at each O, or a hydride beside each metal atom, relaxed, undid that and relaxed again, and kept any form that was over 0.04 eV lower with no O–O or metal–metal bond. A wider search can still find lower ones. A sputtered or ALD film isn't made so, and its structure may differ.", "known_errors": "An initial-state shift can have the wrong sign beside a defect: in our first 450 or so defects, r²SCAN's hole added 0.4 to 1.0 eV at a hydroxyl, and took 0.3 to 1.0 eV from a metal with trapped electrons, 0.2 ± 0.1 from a hydride's metal and 0.1 ± 0.2 from an O beside a vacancy. Beside a charged defect that was alone, with no free carriers, the shifts would be roughly 0.2 eV higher for each positive charge and lower for each negative one, which can be 100% of them, and that isn't added. The few drawn atoms leave the zero of the shifts with a hole unsure by about 0.04 eV, or 8% of a shift of 0.5 eV. In five defects' cells, a cutoff of 600 eV or four k-points moved r²SCAN's shifts by at most 0.01 eV, or 2% of their mean size. Between gases, such shifts were within about 5% of those of PySCF with all electrons, though each metal had only two or three gases. No larger cell was tried, and no second code has repeated a film.", "lab_check": "Against hydroxyls' measured O 1s shifts in eight crystalline hydroxides and oxyhydroxides, r²SCAN's were 14% (0.16 eV) off on average, mostly too small, which passes our bar of 25%. LAK's and HSE06's were 12% off. In amorphous InGaZnO₄, ZnGa₂O₄ and ZnAl₂O₄, seven separations of O 1s from a metal's line, less the same in that metal's own oxide, were 92% (0.23 eV) off in r²SCAN, which misses that bar, though the sources themselves scatter by 0.1 to 0.3 eV. The shifts of metal–metal bonds in GaSe and InSe had the right sign and were 33% too small, but are too few for a test. No shift at a vacancy or a hydride was checked.", "series": "XPS shifts: oxygen vacancies in amorphous In–Zn oxide (In:Zn = 5:1)", "cell": {"name": "cell 2, site 81", "atoms_with_no_defect": "In60 Zn12 O102", "side_Å": 13.31, "film's_density_g/cm³": 6.63}, "charge": "+2", "metals_about_the_vacant_site_in_the_perfect_film": "In4", "atoms_within_4_Å_of_the_defect_or_described_below,_by_their_numbers_in_this_cell,_xyz_in_Å": "the vacant site: 0.00 0.00 0.00; O 152: 1.55 -0.79 0.42; O 151: -0.72 1.59 0.54; In 57: -0.04 -0.98 1.91; In 30: 0.52 -1.77 -1.21; O 131: -1.45 -1.76 0.39; In 17: -0.65 1.62 -1.53; In 45: 1.45 1.57 0.91; O 119: 0.38 0.00 -2.47; O 134: 1.16 0.56 2.78; O 144: 1.86 2.23 -1.09; O 96: -2.40 0.54 -2.14; O 110: -1.51 0.07 2.92; In 47: -3.14 -1.16 -0.71; In 40: -2.68 1.49 1.77; O 140: -1.00 -2.32 -2.63; O 162: -3.84 0.68 0.12; O 98: -0.25 -2.92 2.67; O 92: 0.94 -3.82 -0.58; In 11: 3.64 -1.20 1.13", "about_this_form": ["The perfect film here is a lower form of the cell, to which the search for this defect led, though the drawn atoms are the first form's.", "The film doesn't go back once this defect is undone, so its changes include a lasting rearrangement."], "atoms": [{"line": "O 1s of atom 152", "is": "the most changed O within 4 Å", "neighbours_(and_how_many_O_each_metal_has)": "In at 2.17 Å (6 O), In at 2.19 Å (5 O), In at 2.25 Å (5 O), In at 2.41 Å (6 O)", "from_the_defect_Å": 1.79, "in_the_perfect_film": "In at 2.07 Å (5 O), In at 2.10 Å (6 O), In at 2.20 Å (6 O)", "moved_from_there_Å": 1.12, "initial-state_shift_in_r²SCAN_eV": 0.64, "of_which_the_change_from_the_perfect_film_eV": 0.95, "shift_with_the_hole_eV": {"r²SCAN": 0.42, "LAK": 0.45, "HSE06": 0.45}}, {"line": "In 3d of atom 11", "is": "the most changed metal within 4 Å", "neighbours": "O at 2.10, 2.13, 2.25, 2.32 and 2.38 Å; nearest metal In at 3.32 Å", "from_the_defect_Å": 4.0, "in_the_perfect_film": "O at 2.10, 2.12, 2.15, 2.15, 2.27 and 2.41 Å; nearest metal In at 3.04 Å", "moved_from_there_Å": 0.55, "initial-state_shift_in_r²SCAN_eV": 0.76, "of_which_the_change_from_the_perfect_film_eV": 0.93, "shift_with_the_hole_eV": {"r²SCAN": 0.57, "LAK": 0.61, "HSE06": 0.61}}], "other_atoms_within_4_Å": {"columns": "the atom (and its neighbours), its distance from the defect in Å, its initial-state shift in r²SCAN, and the change in that from the perfect film, in eV", "rows": ["O 151 (In3, was In4) 1.83 0.32 0.34", "In 57 (5 O) 2.15 0.22 0.16", "In 30 (6 O) 2.21 0.12 0.14", "O 131 (In4, was In3) 2.31 0.53 0.40", "In 17 (5 O, was 6 O) 2.32 0.20 0.23", "In 45 (6 O, was 5 O) 2.32 0.20 0.34", "O 119 (In3Zn) 2.50 0.04 0.25", "O 134 (In3Zn) 3.06 0.09 -0.21", "O 144 (In3Zn) 3.10 -0.27 -0.15", "O 96 (In4) 3.26 0.23 0.04", "O 110 (In3Zn) 3.29 0.00 -0.31", "In 47 (5 O, was 4 O) 3.42 0.56 0.16", "In 40 (6 O) 3.54 0.19 -0.16", "O 140 (In3Zn) 3.64 -0.19 0.03", "O 162 (In4) 3.90 0.58 0.12", "O 98 (In4) 3.97 0.39 -0.05", "O 92 (In4) 3.97 0.41 -0.10"]}, "initial-state_shifts_in_r²SCAN_of_the_cell's_101_O": {"mean_change_from_the_perfect_film_of_the_12_within_4_Å_eV": 0.11, "greatest_eV": {"here": 0.77, "at_the_same_sites_in_the_perfect_film": 0.55}, "number_over_+0.8_eV": {"here": 0, "at_the_same_sites_in_the_perfect_film": 0}}, "rough_addition_to_the_shifts_beside_the_defect_if_it_were_alone,_with_no_background_or_free_carriers,_as_a_point_charge_in_the_film's_calculated_static_permittivity_eV": 0.33, "mean_seconds_for_one_hole_on_16_vCPUs,_with_the_last_two_starting_from_r²SCAN's_orbitals": {"the start in PBEsol": 240, "r²SCAN": 363, "LAK": 504, "HSE06": 2516}, "run_times": ["r²SCAN ground state, with core levels and field gradients, in VASP, 2 runs (173 to 174 atoms): 698 to 814 s each on 16 vCPUs (AMD EPYC).", "single points with a core hole in r²SCAN, then LAK, then HSE06, in VASP, 2 runs (173 atoms): 3,528 to 3,721 s each on 16 vCPUs (AMD EPYC).", "LAK ground state, with core levels and field gradients, in VASP (173 atoms): 1,222 s on 16 vCPUs (AMD EPYC).", "HSE06 ground state, with core levels and field gradients, in VASP (173 atoms): 2,573 s on 16 vCPUs (Intel Xeon)."]}